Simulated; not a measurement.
{"fragment": "Co(tmeda)Cl2", "formula": "CoC6H16N2Cl2", "covered_by": "CH3*, 8 in the cell, or 5.1 a nm²", "abbreviations": {"tmeda": "tetramethylethylenediamine, C6H16N2"}, "face": "CoSi(100)", "about": "Part of a network of reactions for the thermal atomic layer deposition of CoSi on itself. The slab was cut from the crystal at rev-vdW-DF2's lattice (a = 4.419 Å), and is 7.5 Å thick, with its lowest 50% of atoms held and Co and Si outermost. In rev-vdW-DF2 it had the lowest surface energy, by only 1 to 3%, of 29 endings of 6 low-index faces that aren't polar, each in its smallest cell, at chemical potentials midway between those of the film's equilibria with its two neighbouring solids. In rev-vdW-DF2's tests of this slab with Cl, CO and an adatom, a finer k-mesh than the energies' moved an energy of adsorption by up to 0.008 eV (0.5%), a wider cell (where the site was the same) by 0.005 eV (0.3%), and more held layers by 0.01 eV (0.7%), where the percentages are of those energies' mean size. The clean slab has no moment in rev-vdW-DF2, but r²SCAN+rVV10 has a magnetic state that is 20 meV an atom lower, which isn't used.", "method": "Plane-wave PAW DFT in our DFT code. rev-vdW-DF2 made the structures and vibrations, from starts that learned potentials proposed, and r²SCAN+rVV10, optB88-vdW and RPBE are single points on those structures. optB88-vdW is close kin to rev-vdW-DF2, so their agreement shows little. RPBE has no dispersion, so it binds large fragments too weakly, to the slab and to each other. A star marks what is adsorbed. Energies are electronic, with no zero-point energy unless they say so. PET-MAD ran with D3 dispersion. The slab is Co64Si64, with its lowest 64 atoms held, in a cell of 1.56 nm² by 27.5 Å, with a dipole correction. Its k-mesh is 2×2 shifted for structures and 2×2 shifted for energies, which are extrapolated from a Gaussian smearing of 0.2 eV. Each energy had a search for lower electronic states. rev-vdW-DF2's also tested for a magnet, and the other methods have spin only where it found one. In a bond or a structure the slab's atoms are marked (s) and the layer's (l), and z is from the slab's highest atom under the layer alone. Atoms count as bonded within 1.22 times the sum of their covalent radii plus 0.1 Å, and hollows of different stacking aren't told apart. Wavenumbers are with the slab held still, so by the reduced mass the stretch of a bond to one of its atoms is too low, by up to about half where that atom is much the lighter. The layer is held still too, so the stretch of a heavy atom's bond to one of its light atoms can be several times too low. The layer's copies are spectators, and whatever the equation names is added to them. Every structure has that same count, which stay whole on the slab but are arranged anew, and its energy is taken against the layer alone, as its own search arranged it, which needn't be the lowest way. What is added can squeeze the spectators into the rest of a small cell, which can cost more than on a wide face at this coverage. Only a metal atom that is added, bare or in a complex, may bond to spectators, and not if one of its ligands is their like. Any other bond to one counts as another species, and so as another step. Whether such a layer would form, or last at a process's temperature, isn't tested here.", "the_layer_alone_in_rev-vdW-DF2": {"copies_by_their_bonds": {"C to 1 Co and 1 Si; H to 1 Co": 8}}, "known_errors": ["Against 9 binding energies of H, O and small molecules on Ru, Rh and Ir, derived from measurements, the mean absolute error was 0.33 eV (29% of the mean size) in rev-vdW-DF2, 0.49 (43%) in r²SCAN+rVV10, 0.33 (29%) in optB88-vdW and 0.29 (25%) in RPBE. In rev-vdW-DF2, all of them were too strong. RPBE's error is mostly that of NH₃ and two alkanes, which it binds too weakly or not at all. In rev-vdW-DF2, 7 differences between them of over 0.2 eV (0.61 on average) were 25% off, and 100% had the right sign. So rev-vdW-DF2 missed our pass mark (0.2 eV and 25%, with differences under 50% off and 85% right in sign). Trends between faces are barely tested. No measured case had a halogen, a precursor or a large ligand, or was on Mo or a compound.", "In all 26 whole reactions that were checked against tabulated enthalpies (of metal halides, carbonyls and RuO₄), all four methods put the way from the gaseous precursor to the film too far uphill, by a mean 1.6 to 1.9 eV a molecule (47% to 57% of the mean size). Their spread doesn't show this error, and how it's shared among the steps is unknown.", "That check is of clean faces. Among spectators only two values were checked, water's binding among O on Ru and CO's barrier to burning among O on Rh (with 0.44 of a layer, against the measured 0.5), and the mean absolute error was 0.18 eV (20% of the mean size) in rev-vdW-DF2, 0.33 (37%) in r²SCAN+rVV10, 0.18 (21%) in optB88-vdW and 0.27 (30%) in RPBE. These are too few for a pass.", "A lower arrangement may exist. A fragment that is no step's reactant has seldom had such a start.", "Of 161 random states and tops on covered faces, a search twice as long from another seed found one lower by over 0.1 eV for 29 (18%), by 1.12 eV at most, and only a higher one for 25. It found one for 1 of the 2 that had none.", "In 14 random cases with no spin in the narrower cells, VASP's r²SCAN+rVV10 gave the saddles' heights over their two ends within 0.008 eV of this program's on average (1.0% of their mean size), and 0.04 eV at worst."], "search": "The learned potential PET-MAD relaxed 56 starts, and then 48 changes to the lowest. The starts brought the free molecule down onto the layer or into a hole in it, or took its poses from the clean face, so a lower form may lie behind a barrier. One more had DFT's state on the clean face, held while the spectators settled. Another learned potential relaxed the lowest again. DFT relaxed 6 of the proposed structures.", "reaction": "Co(tmeda)Cl2(g) → Co(tmeda)Cl2*", "its_energy_eV": {"covered": {"rev-vdW-DF2": -1.94, "optB88-vdW": -2.17, "RPBE": 0.46, "range": "2.63 eV, 173% of their mean size (0.23 eV without RPBE)", "signs": "differ, but only by RPBE's"}, "clean": {"rev-vdW-DF2": -3.72, "optB88-vdW": -3.66, "RPBE": -1.14}}, "rise_from_the_clean_face_eV": {"rev-vdW-DF2": 1.78, "optB88-vdW": 1.48, "RPBE": 1.6, "range": "0.30 eV, 19% of their mean size (0.30 eV without RPBE)", "signs": "agree"}, "entrance": "PET-MAD pressed the molecule through the layer onto the slab and lifted it off in several ways, and DFT relaxed only the highest point of the lowest one or two, with the height of its centre held and springs that keep its bonds from stretching far, which can raise it. A point whose layer then moved by over 0.8 Å is passed over, so the easiest way in may be lower. It lay 4.1 Å from the slab, and at 0.08 eV against the free molecule in rev-vdW-DF2. So no clear barrier over the gas was seen, but the potential may hide one further in. The layer moved by up to 0.3 Å in that relaxation, so a point further in may lie higher.", "in_rev-vdW-DF2": {"bonded": "Co to 1 Co and 1 Si; Cl to 1 Co (×2)", "bonded_on_the_clean_face": "Co to 2 Co and 2 Si; N to 1 Co; Cl to 1 Co (×2)", "bonds_to_the_slab_Å": {"Co1–Si(s)": [2.17], "Co1–Co(s)": [2.67], "Cl26–Co(s)": [2.24], "Cl27–Co(s)": [2.28]}, "own_bonds_Å": {"Co1–N6": 2.2, "C2–N6": 1.48, "N6–C7": 1.48, "N6–C11": 1.49, "C11–C14": 1.52, "C14–N17": 1.46, "N17–C18": 1.46, "N17–C22": 1.46, "Co1–Cl26": 2.28, "Co1–Cl27": 2.26}, "bader_charge_e": -0.55, "bader_charges_e": {"Co1": 0.44, "C2": 0.28, "N6": -0.92, "C7": 0.29, "C11": 0.3, "C14": 0.34, "N17": -0.94, "C18": 0.33, "C22": 0.33, "Cl26": -0.54, "Cl27": -0.54}, "work_function_eV": {"the_layer_alone": 3.96, "with_it": 3.86}, "moment_of_the_cell_μB": 1.6, "wavenumbers_cm-1": "51 59 69 87 90 99 105 135 141 143 156 174 201 213 227 235 242 262 272 274 281 304 332 344 369 394 443 454 472 565 773 784 906 950 983 1011 1022 1030 1074 1082 1090 1119 1139 1162 1199 1219 1246 1284 1302 1345 1373 1387 1392 1407 1414 1422 1429 1431 1434 1436 1440 1446 1449 1454 1458 2782 2808 2819 2875 2877 2884 2978 2978 2982 2985 2987 3009 3025 3028 3037 3065", "to_the_nearest_spectators_Å": ["H4–H(l) 2.29", "H4–H(l) 2.55", "Cl26–H(l) 2.55"], "structure_Å": "Co1 0.00 0.00 1.64; C2 -2.59 -0.97 2.90; H3 -2.92 0.07 2.76; H4 -2.75 -1.52 1.96; H5 -3.18 -1.44 3.71; N6 -1.15 -1.00 3.23; C7 -0.76 -2.42 3.34; H8 -0.92 -2.91 2.37; H9 -1.38 -2.93 4.10; H10 0.30 -2.52 3.61; C11 -1.01 -0.33 4.56; H12 -1.55 -0.96 5.30; H13 -1.54 0.62 4.50; C14 0.41 -0.11 5.08; H15 0.36 -0.08 6.19; H16 1.04 -0.97 4.82; N17 1.06 1.09 4.57; C18 2.49 1.06 4.88; H19 2.95 0.17 4.42; H20 2.68 1.03 5.98; H21 2.98 1.95 4.47; C22 0.47 2.31 5.10; H23 0.98 3.18 4.68; H24 -0.59 2.39 4.83; H25 0.55 2.37 6.21; Cl26 -1.16 1.91 2.08; Cl27 1.95 -1.06 2.09; Si(s) -0.76 -0.92 -0.17; Co(s) -1.60 1.33 -0.04; Co(s) 1.46 -1.73 -0.03; H(l) -4.98 -1.86 1.60; H(l) -3.65 -3.80 2.66; H(l) 1.30 2.55 2.25"}, "notes_on_the_results": {"doubts": ["Co(tmeda)Cl2* has a moment, but r²SCAN+rVV10 would make the whole slab a magnet. So that method ran without spin, and its energy includes rev-vdW-DF2's change with spin, of -0.16 eV.", "Co(tmeda)Cl2* on the clean face has a moment, but r²SCAN+rVV10 would make the whole slab a magnet. So that method ran without spin, and its energy includes rev-vdW-DF2's change with spin, of -0.00 eV."]}, "run_times": ["a search for a fragment's layers with the learned potential PET-MAD (224 atoms): 8,632 s on 16 vCPUs (AMD EPYC).", "anneals by molecular dynamics, and relaxations with a learned potential, and not DFT (160 atoms): 104 s on one shared H100.", "relaxations with a learned potential, and not DFT, 2 runs (160 to 187 atoms): 1 to 4 s each on one shared H100.", "rev-vdW-DF2 relaxation of a slab in our DFT code, 10 runs (160 to 187 atoms): 235 to 7,175 s each on 16 vCPUs (AMD EPYC, Intel Xeon).", "rev-vdW-DF2 single point on a slab in our DFT code, with a search for lower electronic states, 9 runs (160 to 187 atoms): 52 to 5,183 s each on 16 vCPUs (AMD EPYC, Intel Xeon).", "a search for a fragment's poses with the learned potential PET-MAD (155 atoms): 836 s on 16 vCPUs (AMD EPYC).", "a search for a fragment's poses among spectators with the learned potential PET-MAD (187 atoms): 2,868 s on 16 vCPUs (AMD EPYC).", "a search for spectators' places around a held fragment with the learned potential PET-MAD (187 atoms): 563 s on 16 vCPUs (Intel Xeon).", "r²SCAN+rVV10 single point on a slab in our DFT code, with a search for lower electronic states, 4 runs (160 to 187 atoms): 285 to 973 s each on 16 vCPUs (AMD EPYC, Intel Xeon).", "optB88-vdW single point on a slab in our DFT code, with a search for lower electronic states, 4 runs (160 to 187 atoms): 58 to 1,509 s each on 16 vCPUs (AMD EPYC).", "RPBE single point on a slab in our DFT code, with a search for lower electronic states, 4 runs (160 to 187 atoms): 51 to 1,356 s each on 16 vCPUs (AMD EPYC, Intel Xeon).", "rev-vdW-DF2 force constants of an adsorbate by finite differences in our DFT code, 5 runs (187 atoms): 1,936 to 7,766 s each on 16 vCPUs (AMD EPYC, Intel Xeon).", "rev-vdW-DF2 relaxation with a molecule's height held in our DFT code, with the learned potential PET-MAD choosing the steps, 2 runs (187 atoms): 916 to 1,269 s each on 16 vCPUs (AMD EPYC)."]}